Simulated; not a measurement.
{"formula": "AgCuS", "space_group": "Pnma", "property": "point defect", "of": {"defect": "Co on Cu's site"}, "method": {"name": "r²SCAN supercell at one k-point, searched from several starting structures in PBEsol, corrected for its size, and set against HSE06's band edges", "program": "VASP 6.6.1, with our DFT code for the band edges and the permittivity, and pydefect 0.10.1 for the correction", "known_error": "Twenty-nine levels of Ti to Cu, nearly all in tetrahedral semiconductors, were 0.2 eV from measured ones on average, but both in gaps of over 3.5 eV were 0.8 too high; formation energies were 0.5 eV off for Schottky and Frenkel pairs, nearly all in halides, and a like calculation of neutral oxygen vacancies was 0.8 eV off."}, "notes": ["Aligned by the mean electrostatic potential, HSE06's valence-band top lies 0.68 eV below r²SCAN's, and its conduction-band bottom 0.12 eV below r²SCAN's, whose gap is 0.66 eV with the supercell's settings. Unless it is said below, a deep level stays put while those edges move, so its depth changes by that edge's shift.", "Where Co has a partly filled d or f shell, its levels are less sure, since r²SCAN misplaces such a shell.", "The remaining notes are on the crystal's structure and ground state.", "A measured crystal that otherwise matches it is reported with a distortion to a lower symmetry, which the calculated one lacks.", "r²SCAN puts Cu's and Ag's filled d levels too high, so such a compound's gap is typically 0.6 to 1.1 eV too narrow, and can close."], "caution": "Some of these results are doubtful; see the notes after them.", "structure": {"cell": {"a": 8.156, "b": 3.98, "c": 6.577}, "sites": [["Ag", "4c", 0.0127, 0.25, 0.1787], ["Cu", "4c", 0.24, 0.25, 0.8015], ["S", "4c", 0.2268, 0.25, 0.4519]], "relaxed_in": "r²SCAN", "starting_structure": "a measured one from the Crystallography Open Database"}, "values": {"host_band_gap_eV": 1.22, "stable_charges": [1, 0], "transition_levels": [{"charges": "+1/0", "above_valence_band_eV": 0.42, "below_conduction_band_eV": 0.8}], "formation_energy_with_fermi_level_at_valence_band_top_eV": {"+1": 0.76, "0": 1.18, "-1": 2.54, "-2": 4.49}, "formation_energy_with_fermi_level_in_mid_gap_eV": 1.18, "growth_for_these_energies": {"favours_the_defect": "most", "chemical_potentials_from_elements_at_0_K_eV": {"Co": -0.88, "Cu": -0.17}, "in_equilibrium_with": ["the phases into which the crystal would decompose, in its place", "solid Cu₃S₂ (structure by analogy)", "solid CuS from our own calculations", "solid CuCo₂S₄ from the Materials Project"]}, "unpaired_electrons": {"+1": 3, "0": 2}, "capture_of_a_carrier": {"charge_before": 1, "captures": "electron", "zero_phonon_line_eV": 0.8, "relaxation_energy_eV": 0.16, "mean_phonon_energy_meV": 19, "huang_rhys_factor": 8.3, "classical_barrier_to_nonradiative_capture_eV": 0.64, "emission_peak_if_radiative_eV": 0.64, "emission_width_at_300_K_eV": 0.22}}, "ground_state": {"method": "r²SCAN", "program": "our DFT code", "energy_above_hull_meV_per_atom": 17, "magnetic_order": "none"}, "notes_on_the_results": {"notes": ["Charges from +4 to −2 were calculated, in a supercell of 48 atoms whose images lie 10.3 Å apart. There, at one mean-value k-point, away from Γ, VASP relaxed 36 defect structures with PBEsol, and then, with r²SCAN, the best at each charge that the defect held. A relaxation stops, often at its first step in the second functional, once it is predicted to gain under 4 meV more in the first or 8 meV in the second, and that gain is counted. One that runs out of steps may have up to 50 meV left. The size correction (after Kumagai and Oba) uses a static permittivity of 12 to 22 by axis. Of two sites it is on the one that is lowest at a charge of +2, by 0.01 eV in PBEsol. Its other charges were started only there, and on another site its levels may differ.", "No negative state was found to be stable in the gap (though the crossing (0/−1) lies only 0.14 eV inside the conduction band).", "At a charge of +1, with three unpaired electrons and 75% of the atoms' spin on one Co, it has 3 S at 2.25 Å, where Cu had 3 S at 2.24 to 2.30 Å. At a charge of 0, with two unpaired electrons and 93% of the atoms' spin on one Co, it has 3 S at 2.24 to 2.33 Å, where Cu had 3 S at 2.24 to 2.30 Å.", "These energies put the crystal 17 meV per atom above its competing phases of other formulas, which is within the functional's error, so it is taken as level with them, which narrows the chemical potentials' range or fixes them.", "At a charge of +1 the defect can capture an electron from the conduction-band bottom, which frees 0.80 eV. The atoms then move, by 4.0 amu^½ Å in mass-weighted distance, and give 0.16 eV to phonons, so the emission peaks at 0.64 eV. Of that relaxation, 0.06 eV is the correction for the cell's size, mostly for the ions' polarisation beyond it. The motion and its forces are only those within the cell. By the forces that set off that motion, the phonons' mean energy is 19 meV, and so the Huang–Rhys factor is 8.3. That makes the band 0.13 eV wide at half its height in the cold, and 0.22 eV at 300 K. The two states' parabolas cross 0.64 eV up, which is the classical barrier to capture without light. Any error in HSE06's gap passes into these energies. Stiff modes rule the phonons' mean energy, so the Huang–Rhys factor is a lower bound. This isn't the light of a transition within Co's own d or f shells, which wasn't calculated. In our tests in GaN, this method's emission peaks were 0.15 to 0.9 eV too low.", "With the Fermi level at the valence-band top, the formation energy is 2.98 eV at a charge of +2. By these runs that charge is never stable, and in a larger cell the defect may not keep it.", "The level (+1/0) lies inside r²SCAN's own valence band, and would leave the gap if it moved with that edge to HSE06's. Only the nearest neighbours are listed, so longer bonds may be left out.", "The remaining notes are on the crystal's structure and ground state.", "The crystal's relaxation began in space group Pmc2_1 with 12 atoms in the primitive cell, and ended within 0.03 Å of the higher symmetry of space group Pnma."]}, "run_times": {"this_property": ["Our DFT code, r²SCAN single point, 2 runs (12 atoms): 11 s (54 k-points) and 27 s (200 k-points) on 4 vCPUs (AMD EPYC).", "Our DFT code, HSE06 single point with band energies (12 atoms, 72 k-points, bands at 2 k-points): 1.9 min on 16 vCPUs (AMD EPYC).", "Our DFT code, r²SCAN single point with band energies (12 atoms, 108 k-points, bands at 4 k-points): 17 s on 4 vCPUs (AMD EPYC).", "Our DFT code, r²SCAN DFPT Γ-point phonons, permittivity and Born charges with their ground state (12 atoms, 200 k-points, further k-points of its own for the field's response): 2.9 min on 16 vCPUs (AMD EPYC).", "pydefect, finite-size charge corrections, 35 runs: 2 to 6 s each on 4 vCPUs, summing to 99 s.", "Its runs, timed or not, include those on the perfect crystal, and any on an element, but not those behind its hull of competing phases."]}}